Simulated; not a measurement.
{"formula": "CsAu2SbSe4", "space_group": "I222", "property": "electric field gradients and quadrupole couplings", "method": {"name": "r²SCAN+rVV10", "program": "dft", "known_error": "These runs use's own PAW data, which differ from the ground state's."}, "notes": ["The gradients are for atoms at rest. Vzz is the tensor's principal value of largest size. A coupling is the size of eQVzz/h, for the isotope's tabulated quadrupole moment Q (Stone, IAEA, INDC(NDS)-0833, 2021).", "Spin–orbit coupling is left out, which can move the gradients at and beside Au and Sb. In our tests it moved some heavy elements' by next to nothing, and Bi's in Bi₂Se₃ by over half.", "The remaining notes are on the crystal's structure and ground state.", "Without spin–orbit coupling, a narrow gap in r²SCAN+rVV10 of a compound of Sb, Te, Hg or Tl can be too wide as well as too narrow."], "caution": "Some of these results are doubtful; see the notes after them.", "values": {"sites": {"Cs": {"Vzz_1e21_V_per_m2": 4.03, "asymmetry": 0.3, "isotope": "133Cs", "quadrupole_coupling_size_MHz": 0.334, "highest_NQR_line_MHz": 0.071}, "Au": {"Vzz_1e21_V_per_m2": -43.8, "asymmetry": 0.25, "Vzz_axis": "towards a neighbouring Se", "isotope": "197Au", "quadrupole_coupling_size_MHz": 579, "highest_NQR_line_MHz": 292}, "Sb": {"Vzz_1e21_V_per_m2": 2.23, "asymmetry": 0.31, "isotope": "121Sb", "quadrupole_coupling_size_MHz": 29.3, "highest_NQR_line_MHz": 8.62}, "Se": {"Vzz_1e21_V_per_m2": 39.7, "asymmetry": 0.94}}}, "structure": {"cell": {"a": 6.604, "b": 8.554, "c": 9.182}, "sites": [["Cs", "2a", 0, 0, 0], ["Au", "4j", 0, 0.5, 0.1666], ["Sb", "2c", 0, 0, 0.5], ["Se", "8k", 0.2103, 0.1746, 0.3383]], "relaxed_in": "r²SCAN+rVV10", "starting_structure": "a calculated one from the Alexandria database"}, "ground_state": {"method": "r²SCAN+rVV10", "program": "dft", "energy_above_hull_meV_per_atom": 60, "magnetic_order": "none"}, "notes_on_the_results": {"notes": ["By Löwdin's projections in the DFT code, Au's d orbitals hold 9.71 electrons, and dxy + dx²−y² − (dxz + dyz)/2 − dz² is +0.20, with z along the axis of Vzz. These counts move charge from anions to cations, so they compare only between sites with like neighbours, and to about 0.03 electron. A positive imbalance makes Vzz more positive, but uneven p orbitals, which aren't counted, often outweigh it.", "The gradient at Au is less sure than the known error says. Those of linear gold(I) were 11 to 38% too small, and those of square-planar gold(III) up to 1.9 mm/s off, most of all where the measured one is near zero.", "Where the asymmetry is near 1, Vzz's sign and axis say little."]}, "run_times": {"this_property": ["r²SCAN+rVV10 single point with electric field gradients (8 atoms, 144 k-points): 60 s on 4 vCPUs (Intel Xeon).", "r²SCAN+rVV10 single point (8 atoms, 144 k-points): 53 s on 4 vCPUs (Intel Xeon).", "Together these used 7.5 vCPU-minutes."]}}